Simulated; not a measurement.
{"formula": "La2FeC2", "space_group": "Pnma", "property": "orbital make-up of the electronic states", "method": {"name": "r²SCAN, with Löwdin's projections of the states", "program": "our DFT code", "known_error": "In our tests on 61 crystals, our DFT code and VASP agreed within 0.05 eV on a centre and 1 point on a share nine times in ten, but another choice of orbitals often changes a share by 10 to 60% of itself, and typically moves a centre by 0.1 eV, or by 0.3 for an early metal's d and 0.7 for a metal's p."}, "notes": ["Our DFT code projects the states on free atoms' orbitals, made orthogonal by Löwdin's method, and our own script averages over energy, so counts and shares are approximate.", "A shell's centre is the mean energy of the middle 80% of its filled states, over all its element's atoms, and its marks are the means around their 10% and 90% points. Its count includes its share of the bonds, so a formally empty shell has one too.", "Energies are from the Fermi level, and states are counted down to −12 eV, or −17 for La 5d and C 2p. A shell may have gaps between its marks, so its centre is a mean and needn't be a level. Weight in a distant band can pull a mark far out, and the centre too.", "Densities of states are of both spins, and are converged to about 5%, except beside narrow peaks and in dips. Those at the Fermi level are averaged over about 0.1 eV, so beside a steep edge they take in its tail.", "The rest of the states lies in shells that aren't named, such as most elements' outer s, or in no orbital, as between the atoms. Most metals' empty p shells aren't projected on, so their neighbours' counts and shares take in part of that weight.", "The d shell of La is wide enough to take in part of the neighbours' states, so its weight in the filled states and at the Fermi level can be too high.", "The f shell of La is empty in the free atom, so its count is mixed in from other states, and its weight in the filled states and at the Fermi level depends much on the projection.", "The remaining notes are on the crystal's structure and ground state.", "r²SCAN puts the magnetic metals Cr, Fe and Co too low in energy beside many of their compounds, so one that has been made can seem unstable, most of all where that element is among its competing phases.", "r²SCAN can give a metal moments that are too large, or that the real one lacks, and can choose the wrong order."], "caution": "The crystal's structure or ground state is in some doubt; see the notes after the results.", "structure": {"cell": {"a": 6.057, "b": 5.298, "c": 11.163}, "sites": [["La", "4c", 0.0519, 0.25, 0.2099], ["La", "4c", 0.2288, 0.25, 0.5453], ["Fe", "4c", 0.2379, 0.25, 0.8371], ["C", "4c", 0.2278, 0.25, -0.002], ["C", "4c", 0.4911, 0.25, 0.7526]], "relaxed_in": "r²SCAN", "starting_structure": "a guess, made by putting other elements into a known structure and scaling its cell"}, "values": {"filled_shells": {"La 5d": {"electrons_per_atom": 2.1, "centre_eV": null, "lower_mark_eV": null, "upper_mark_eV": -0.3}, "La 4f": {"electrons_per_atom": 0.2, "centre_eV": -1.93, "lower_mark_eV": -5.9, "upper_mark_eV": -0.2}, "Fe 3d": {"electrons_per_atom": 6.7, "centre_eV": -2.84, "lower_mark_eV": -5.2, "upper_mark_eV": -1.0}, "C 2p": {"electrons_per_atom": 3.2, "centre_eV": -3.17, "lower_mark_eV": -4.8, "upper_mark_eV": -1.5}}, "states_at_the_fermi_level_per_eV_per_atom": 0.5, "mean_states_per_eV_per_atom_in_ranges_from_the_fermi_level": {"−1.5 to 0 eV": 0.46, "−0.3 to 0 eV": 0.54, "0 to 0.3 eV": 0.56, "0 to 1.5 eV": 0.73}, "shares_at_the_fermi_level_percent": {"La 5d": 51, "Fe 3d": 23, "C 2p": 12, "La 4f": 6, "the rest": 7}, "states_at_the_fermi_level_per_eV_per_atom_of_its_element": {"La 5d": 0.63, "La 4f": 0.08, "Fe 3d": 0.58, "C 2p": 0.15}}, "ground_state": {"method": "r²SCAN", "program": "our DFT code", "energy_above_hull_meV_per_atom": 123, "magnetic_order": "antiferromagnetic"}, "notes_on_the_results": {"notes": ["Part of La 5d lies far down, among the s bands, which pull its lower mark down to −8.6 eV, and can pull its centre too, which comes out at −2.60 eV, so neither is given as a value.", "Within 1.5 eV of the Fermi level the density of states, per eV and atom and averaged over about 0.1 eV, is highest (0.99) at +1.10 eV. Within 1.5 eV of the Fermi level it is lowest (0.17) at −1.30 eV.", "The remaining notes are on the crystal's structure and ground state.", "The crystal's relaxation moved far from the starting structure."]}, "run_times": {"this_property": ["Our DFT code, r²SCAN single point with density of states (20 atoms, 168 k-points, 858-point k-mesh for the density of states, spin-polarised): 3.4 min on 16 vCPUs (AMD EPYC)."]}}